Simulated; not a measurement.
{"formula": "Sr4ScMoO8", "space_group": "P2/m", "property": "magnetic ground state among collinear orders", "method": {"name": "r²SCAN+U (U = 2.7 eV on Mo)", "program": "dft", "known_error": "On oxides and halides with a U in our tests, it told rightly whether a magnet has a net moment or is an antiferromagnet in 158 of 184, missed measured ordered moments by 0.3 μB on average, and gave an order to 10 of 11 that really have none. Its competing phases and elements may have used one too. Put on one zero, their energies agreed within 0.13 meV per atom in nine of ten, but about one magnetic run in fifty ended in another state."}, "notes": ["The moments are spins alone, and a site's is that within a sphere whose radius is about 0.4 of its atom's shortest bond. That holds only a third to three quarters of a 4d or 5d ion's spin.", "The gap in r²SCAN+U may be too narrow, but a U on Mo or W can also open a gap in a crystal that is really a metal.", "A U can give moments to a compound with one d electron that really has none, as it does the metal SrVO₃, and VO₂, whose ions really pair.", "With a U, an order of the d orbitals can distort a crystal far more than it really does."], "caution": "Some of these results are doubtful; see the notes after them.", "structure": {"cell": {"a": 5.594, "b": 5.672, "c": 6.946, "beta": 113.46}, "sites": [["Sr", "2m", 0.3542, 0, 0.7046], ["Sr", "2n", 0.1491, 0.5, 0.2939], ["Sc", "1a", 0, 0, 0], ["Mo", "1e", 0.5, 0.5, 0], ["O", "2m", 0.1695, 0, 0.3297], ["O", "2n", 0.3419, 0.5, 0.6805], ["O", "4o", 0.2574, 0.2566, 0.9963]], "relaxed_in": "r²SCAN+U (U = 2.7 eV on Mo)", "starting_structure": "a guess, made by putting other elements into another crystal's structure, and relaxing or resizing it with learned potentials"}, "values": {"magnetic_order": "antiferromagnetic", "kind_of_order_is_decided_in_this_method": false, "net_moment_μB_per_formula_unit": 0.0, "site_moments_μB": {"Mo": [0.52, -0.52]}, "list_of_orders": [{"order": "the ground state's order (spins opposed in none of the Mo–Mo pairs at 5.59 Å, none at 5.67 Å and all at 6.95 Å)", "energy_meV_per_magnetic_atom": -0.9}, {"order": "spins opposed in none of the Mo–Mo pairs at 5.59 Å, all at 5.67 Å and all at 6.95 Å", "energy_meV_per_magnetic_atom": -0.4}, {"order": "parallel spins", "energy_meV_per_magnetic_atom": 0}, {"order": "spins opposed in all of the Mo–Mo pairs at 5.59 Å, none at 5.67 Å and none at 6.95 Å", "energy_meV_per_magnetic_atom": 0.4}]}, "ground_state": {"method": "r²SCAN+U", "program": "dft", "energy_above_hull_meV_per_atom": 7}, "notes_on_the_results": {"notes": ["By their coarse meshes of k-points, the list's energies can be several meV off.", "The crystal's structure is within 0.1 Å of space group Cmmm.", "The crystal's relaxation began in space group Cmmm with 14 atoms in the primitive cell, and didn't keep that symmetry.", "The magnetic order is undecided, since the lowest states are too close to rank with confidence. One of them has a net moment of 1.0 μB per formula unit, and the values are for another. Spins are parallel out to 5.67 Å, and opposed in all of the Mo–Mo pairs at 6.95 Å and in all at 6.97 Å. The spins form alternating (001) layers, 6.4 Å apart.", "This is the lowest state found from nine collinear starts. The list's distances and energies, per Mo, are from rougher runs with fewer k-points, on the structure relaxed from parallel spins. With the full k-points, and relaxed only where that promised a gain, this state lies 0.9 meV per Mo below parallel spins. Relaxing this order promised next to no gain, so its structure is the one to which the parallel start relaxed. The gap depends on the order: in r²SCAN+U and on the same k-points, another state, with a net moment of 1.0 μB per formula unit, has a gap that is 0.11 eV narrower. In the rougher runs, an opposed order at −0.4 meV per Mo has a gap in r²SCAN+U that is 0.26 eV wider than parallel spins'. The list leaves out further states, from +0.6 up.", "The electrons with a U may settle in several states, and this is the lowest that a search found in this cell. The orbitals with a U have less symmetry than the starting structure, and the atoms were free to follow."]}}